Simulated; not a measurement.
{"formula": "Ca2Pd3In", "space_group": "R-3m", "property": "surface energy and work function", "of": {"face": "(0 0 0 1)", "termination": "half a plane of In, with Ca at 0.52 Å beneath it as cut"}, "method": {"name": "r²SCAN on a slab", "program": "dft", "known_error": "In our r²SCAN tests, work functions were 0.2 eV too low on average and up to 0.7 (37 faces of 16 crystals), and five elements' mean surface energies within 21% of measurement; compounds' are untested."}, "notes": ["The surface stress is rough: in our test on one face of a metal, it went from 0.8 to 1.9 N/m with the mesh and the thickness.", "The cut leaves half of one plane on each side, and a face that ends in a whole plane can have very different values.", "The cut breaks 21.2 Ca–Pd (3.14 Å), 10.6 Ca–Ca (3.46 Å), 10.6 Ca–In (3.34 Å) and 10.6 Pd–In (2.71 Å) bonds per nm², for the two new faces together.", "The slab is bare and stoichiometric. A learned potential (PET-OMat) chose its cut and starting positions, from which r²SCAN relaxed it. A reconstruction may have been missed, and no other thickness was tried."], "values": {"surface_energy_J_per_m2": 1.1, "work_function_eV": 3.08, "tensile_surface_stress_averaged_over_directions_N_per_m": 2.1, "outer_atoms_move_out_from_slab_middle_A": {"In": -0.07}}, "structure": {"cell": {"a": 5.712, "c": 12.905}, "sites": [["Ca", "6c", 0, 0, 0.3733], ["Pd", "9d", 0.5, 0, 0.5], ["In", "3a", 0, 0, 0]], "relaxed_in": "r²SCAN", "starting_structure": "a calculated one from the Alexandria database", "slab": {"atoms": 48, "thickness_A": 17.2, "surface_cell": {"a": 5.71, "b": 9.89, "gamma": 90.0}}}, "ground_state": {"method": "r²SCAN", "program": "dft", "energy_above_hull_meV_per_atom": 0, "magnetic_order": "none"}, "notes_on_the_results": {"notes": ["Another cut of this face gives 1.13 J/m², as the mean of its two sides."]}, "run_times": {"this_property": ["The learned potential PET-OMat, first guess at the structure, which DFT may not use (6 atoms): 6 s on 4 vCPUs (Intel Xeon).", "The learned potential PET-OMat, screening and relaxations of candidate slabs, 3 runs (at most 112 atoms): from 37 s (1 face) to 2.6 min (12 faces) on 16 vCPUs (Intel Xeon), summing to 3.9 min.", "r²SCAN relaxation in a fixed cell, 6 runs (cell with vacuum): from 25 s (24 atoms, 49 k-points, 4 steps) to 77 s (48 atoms, 28 k-points, 4 steps) on 16 vCPUs (AMD EPYC), summing to 4.9 min.", "r²SCAN single point, 9 runs: from 22 s (24 atoms, 100 k-points, cell with vacuum) to 83 s (48 atoms, 60 k-points, cell with vacuum) on 16 vCPUs, summing to 7.2 min.", "r²SCAN single point, 3 runs (6 atoms): from 32 s (1,500 k-points) to 82 s (1,700 k-points) on 4 vCPUs (AMD EPYC), summing to 2.6 min.", "Together these used 4.5 vCPU-hours.", "These runs were for 6 cuts of its faces together."]}}